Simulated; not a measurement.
{"material": "amorphous SiO₂/largely crystalline HfO₂ with an oxide layer of 75% P and 25% Nd", "family": "dipole layers between amorphous silica and largely crystalline hafnia", "design": {"dopant": "P", "codopant": "Nd", "share": 25}, "added_cations_1e14_per_cm2": {"Nd": 1.81, "P": 5.44}, "method": "Learned potentials made this structure. NEP89 quenched the two films, and PET-MAD relaxed them, and then, with every mass set to 25 u, melted the middle of the stack at 5000 K, held it at 3200 K for 4.5 ps, cooled it to 1400 K in 9 ps and then to 100 K, and relaxed it. r²SCAN in our DFT code at 500 eV (PAW, Γ point, dipole correction) then relaxed it for up to 12 steps, towards 0.12 eV/Å. Atoms tagged 0 stayed where the potentials put them, and those tagged 2 moved as one body. The undoped stacks' and crystalline oxides' values were calculated beforehand in our DFT code, with the same PAW files. A threshold shift is the vacuum step of a blank, which is the same stack with a layer of HfO₂, less this stack's. The learned potential is poor for open 4f shells, so it melted La in place of Nd, and only the DFT relaxation tells the two apart. There Nd is trivalent, with its 4f electrons held in the core, so their levels are left out of the gap. In trials with P alone, no chain of bonds joined the silica to the hafnia in 3 of 16 cells. The shift of such a cell is that of two separate faces with the oxide between them, and not of a bonded gate stack.", "check_against_measurements": "This method missed its check: for six elements, differences between mean shifts were 0.32 V off, where 0.25 was allowed and predicting no change gives 0.44. That supports a large change's direction, and not its size. The other quantities are unchecked. No measured shift was compared for Nd. No measured shift was compared for P.", "limits": "There is no silicon channel, gate metal or fixed charge, and the layer was put at the interface by hand. The potentials have no explicit long-range electrostatics. PET-MAD's energies favour large dipoles more than r²SCAN's do, so it probably exaggerates differences between layers. The slab's free faces can set its gap. The melt's height is fixed by an assumed volume for each oxide, which the added thickness mostly repeats.", "note": "This is one small glass. Its step scatters from glass to glass by 0.6 to 1.2 V, depending on the layer, so only the mean of many is a prediction. A state's shares are as our DFT code divides it among the atoms, and another division would give other shares.", "caution": "Some of these results are doubtful; see the notes after them.", "zero_of_the_shifts": "The blank only adds HfO₂ to HfO₂, which should shift nothing, yet its vacuum step lies 0.26 ± 0.05 V from that of the stack with no layer, for an unknown cause. So the zero of these shifts is unsure by about that much, and those from the blank were mostly more negative than the measured ones.", "threshold_shift_of_all_cells_V": {"mean": -0.706, "standard_error": 0.099, "cells": 126, "mean_from_the_stack_with_no_layer": -0.432}, "r2SCAN": {"vacuum_step_hafnia_less_silica_eV": -0.579, "slab_gap_eV": 4.329, "highest_filled_state_shares": {"O": 0.96, "Si": 0.0, "Hf": 0.04, "Nd": 0.0, "P": 0.0}, "lowest_empty_state_shares": {"O": 0.38, "Si": 0.0, "Hf": 0.6, "Nd": 0.01, "P": 0.01}, "threshold_shift_V": -0.42, "largest_force_left_eV_per_angstrom": 0.681, "dopants": {"Nd": {"effective_coordination_number": 5.77, "oxygen_bond_angstrom": 2.41, "share_of_its_oxygens_on_Si": 0.21, "share_of_its_oxygens_on_Hf": 0.43}, "P": {"effective_coordination_number": 3.91, "oxygen_bond_angstrom": 1.541, "share_of_its_oxygens_on_Si": 0.05, "share_of_its_oxygens_on_Hf": 0.64}}, "Si_O_Si_bridges": 48, "oxygens_on_one_Si": 1, "O_O_bonds": 0}, "structure_from_the_learned_potentials": {"cell_angstrom": [10.5, 10.5, 30.0], "elements": "O O Si Si Si Si O Si O O O Si O O O O O O O O Si Si Si Si O O O O O O O Si O O O O O O Si O Si O O O Si Si Si Si O O Si Si Si O O O Si O O O O O O Si Si Si O O O O O O Hf O O O Hf O Hf O O Hf Hf O Hf O O O O Hf O Hf Hf O O O O O O O O O O O O O O O O Hf O O Hf Hf O Hf O O O O Hf Hf Hf O Hf Hf Hf Hf O O O O O O Hf O O O O Hf Hf O O Hf O O O O Nd O P O O O O P O O Nd P O O P P O O O O P O", "tags": "01000011111001110101001001000010001001101101101111101111101100010011000011211122222122212221112211222121211111121222211212121221121122211211212111111111111111111111111111", "positions_angstrom": [[1.488, 1.186, 6.835], [3.692, 1.488, 9.768], [5.208, 3.607, 6.179], [2.001, 6.512, 8.4], [0.108, 1.765, 7.53], [2.524, 10.424, 6.609], [0.351, 3.871, 10.924], [8.172, 1.231, 11.614], [3.659, 3.271, 11.668], [4.079, 0.582, 12.207], [6.972, 2.307, 11.914], [10.142, 4.735, 7.829], [2.964, 9.984, 8.128], [9.73, 9.005, 10.334], [4.682, 9.615, 10.149], [7.844, 10.493, 12.642], [0.076, 7.246, 5.036], [8.626, 7.917, 12.445], [6.92, 10.474, 6.048], [5.781, 9.046, 12.67], [5.449, 0.636, 6.382], [6.545, 5.991, 6.321], [4.193, 4.79, 11.448], [3.738, 6.014, 6.044], [5.057, 3.62, 7.796], [6.629, 3.858, 9.852], [7.717, 6.801, 5.565], [5.443, 2.107, 5.702], [2.614, 6.814, 5.211], [1.752, 9.341, 5.677], [2.249, 7.153, 9.857], [5.653, 4.68, 8.859], [9.348, 0.839, 7.02], [1.266, 7.563, 7.404], [7.176, 8.793, 10.616], [9.539, 5.99, 7.009], [3.376, 6.123, 7.629], [3.296, 8.467, 12.003], [9.551, 4.801, 10.59], [9.103, 8.836, 6.15], [4.468, 9.518, 11.754], [0.242, 1.782, 9.181], [10.342, 3.314, 7.049], [9.666, 1.774, 11.735], [6.896, 3.889, 11.445], [9.23, 7.217, 5.965], [3.282, 1.753, 11.308], [7.384, 8.951, 12.221], [4.486, 5.19, 9.891], [9.143, 4.422, 9.069], [0.371, 2.244, 10.75], [4.172, 0.146, 9.007], [2.365, 7.252, 11.474], [8.361, 4.517, 11.655], [9.81, 6.378, 10.592], [0.89, 7.655, 12.06], [9.896, 7.76, 11.414], [7.96, 9.428, 8.245], [1.688, 1.597, 11.427], [8.088, 0.663, 10.106], [6.523, 4.466, 5.753], [3.907, 4.44, 5.616], [3.986, 0.092, 5.862], [8.297, 9.588, 9.77], [1.427, 7.761, 5.787], [8.323, 10.082, 6.818], [5.683, 4.71, 12.165], [3.108, 5.874, 11.99], [5.176, 6.732, 5.854], [1.083, 5.178, 8.44], [6.45, 5.825, 7.971], [5.37, 0.556, 8.001], [6.108, 4.552, 19.581], [5.402, 5.594, 21.164], [7.494, 4.257, 23.142], [1.768, 2.82, 20.116], [2.246, 4.17, 18.753], [7.405, 9.732, 19.564], [7.495, 8.038, 24.521], [0.499, 6.791, 22.94], [3.994, 4.262, 23.152], [5.745, 5.373, 23.425], [3.993, 8.04, 24.527], [4.459, 8.54, 19.853], [5.745, 0.129, 23.434], [0.494, 4.261, 23.151], [9.244, 1.492, 24.914], [6.161, 6.523, 18.75], [2.243, 1.496, 24.921], [3.994, 2.792, 24.545], [5.745, 1.494, 24.912], [0.545, 1.451, 20.818], [2.754, 9.784, 19.606], [3.132, 5.891, 18.959], [2.245, 9.189, 24.958], [2.244, 3.941, 24.964], [4.186, 3.47, 19.511], [0.827, 10.46, 19.42], [9.241, 3.937, 24.963], [0.497, 9.515, 23.142], [3.987, 1.543, 22.958], [2.079, 8.091, 20.608], [2.243, 6.746, 24.905], [6.162, 1.954, 16.321], [7.493, 1.539, 22.956], [9.323, 5.502, 21.332], [4.62, 8.011, 16.889], [6.142, 2.943, 21.017], [10.192, 2.126, 16.341], [4.944, 2.133, 17.856], [9.816, 7.931, 19.998], [3.982, 6.791, 22.941], [7.43, 1.282, 20.643], [0.496, 8.039, 24.526], [5.746, 9.185, 24.953], [2.244, 0.135, 23.439], [7.494, 9.512, 23.135], [9.039, 1.24, 18.87], [8.168, 3.801, 16.713], [3.993, 9.516, 23.142], [9.441, 9.672, 19.216], [0.494, 2.792, 24.546], [4.287, 1.987, 20.97], [9.246, 6.742, 24.893], [8.145, 1.804, 17.183], [9.244, 5.372, 23.425], [2.244, 5.379, 23.43], [0.58, 6.756, 20.87], [5.569, 4.166, 17.647], [5.748, 3.938, 24.964], [9.896, 4.254, 15.02], [2.38, 0.488, 21.335], [5.743, 6.744, 24.892], [0.496, 1.544, 22.959], [7.494, 2.79, 24.542], [2.24, 5.552, 21.352], [9.256, 0.338, 21.262], [9.243, 9.182, 24.951], [9.568, 3.031, 20.81], [6.103, 8.528, 18.634], [9.246, 0.129, 23.434], [3.14, 2.977, 17.034], [7.493, 6.785, 22.938], [3.796, 6.734, 20.672], [7.284, 8.235, 16.929], [5.267, 10.232, 17.582], [7.922, 2.738, 14.448], [8.698, 8.563, 14.876], [5.777, 5.958, 16.352], [2.84, 9.64, 17.517], [0.362, 3.424, 15.978], [8.182, 4.484, 19.374], [3.994, 2.514, 14.671], [5.688, 0.473, 21.292], [9.522, 9.222, 17.266], [8.273, 4.016, 15.181], [7.52, 5.256, 14.791], [1.645, 3.24, 15.046], [5.92, 1.056, 14.372], [4.163, 9.483, 16.735], [3.916, 0.969, 19.286], [0.845, 4.242, 17.157], [3.188, 3.462, 15.511], [9.437, 4.435, 20.216], [0.238, 4.994, 19.539], [7.829, 0.08, 16.098], [3.61, 4.901, 15.469], [6.726, 2.02, 18.798], [8.383, 9.093, 16.207], [4.202, 10.038, 15.332]]}, "structure_after_r2SCAN": {"cell_angstrom": [10.5, 10.5, 30.0], "elements": "O O Si Si Si Si O Si O O O Si O O O O O O O O Si Si Si Si O O O O O O O Si O O O O O O Si O Si O O O Si Si Si Si O O Si Si Si O O O Si O O O O O O Si Si Si O O O O O O Hf O O O Hf O Hf O O Hf Hf O Hf O O O O Hf O Hf Hf O O O O O O O O O O O O O O O O Hf O O Hf Hf O Hf O O O O Hf Hf Hf O Hf Hf Hf Hf O O O O O O Hf O O O O Hf Hf O O Hf O O O O Nd O P O O O O P O O Nd P O O P P O O O O P O", "tags": "01000011111001110101001001000010001001101101101111101111101100010011000011211122222122212221112211222121211111121222211212121221121122211211212111111111111111111111111111", "positions_angstrom": [[1.488, 1.186, 6.835], [3.611, 1.5, 9.686], [5.208, 3.607, 6.179], [2.001, 6.512, 8.4], [0.108, 1.765, 7.53], [2.524, 10.424, 6.609], [0.346, 3.947, 10.905], [8.115, 1.26, 11.575], [3.631, 3.301, 11.556], [3.979, 0.655, 12.115], [6.892, 2.326, 11.867], [10.142, 4.735, 7.829], [2.964, 9.984, 8.128], [9.743, 9.025, 10.26], [4.778, 9.678, 10.142], [7.976, 10.658, 12.717], [0.076, 7.246, 5.036], [8.906, 8.083, 12.592], [6.92, 10.474, 6.048], [5.781, 9.37, 12.771], [5.449, 0.636, 6.382], [6.545, 5.991, 6.321], [4.175, 4.822, 11.403], [3.738, 6.014, 6.044], [5.057, 3.62, 7.796], [6.63, 3.88, 9.85], [7.717, 6.801, 5.565], [5.443, 2.107, 5.702], [2.614, 6.814, 5.211], [1.752, 9.341, 5.677], [2.3, 7.17, 9.83], [5.653, 4.68, 8.859], [9.348, 0.839, 7.02], [1.266, 7.563, 7.404], [7.275, 8.785, 10.926], [9.539, 5.99, 7.009], [3.376, 6.123, 7.629], [3.429, 8.486, 11.95], [9.533, 4.871, 10.604], [9.103, 8.836, 6.15], [4.552, 9.601, 11.746], [0.224, 1.821, 9.162], [10.342, 3.314, 7.049], [9.564, 1.918, 11.63], [6.872, 3.914, 11.446], [9.23, 7.217, 5.965], [3.19, 1.803, 11.205], [7.535, 9.062, 12.647], [4.486, 5.228, 9.86], [9.137, 4.482, 9.078], [0.317, 2.326, 10.711], [4.172, 0.146, 9.007], [2.443, 7.314, 11.439], [8.325, 4.571, 11.654], [9.824, 6.434, 10.649], [0.993, 7.758, 12.007], [9.973, 7.859, 11.406], [7.96, 9.428, 8.245], [1.612, 1.647, 11.39], [7.982, 0.63, 10.102], [6.523, 4.466, 5.753], [3.907, 4.44, 5.616], [3.986, 0.092, 5.862], [8.217, 9.532, 9.841], [1.427, 7.761, 5.787], [8.323, 10.082, 6.818], [5.64, 4.719, 12.149], [3.122, 5.912, 11.977], [5.176, 6.732, 5.854], [1.083, 5.178, 8.44], [6.45, 5.825, 7.971], [5.37, 0.556, 8.001], [5.41, 4.925, 19.284], [4.695, 5.971, 20.857], [6.774, 4.625, 22.84], [1.046, 3.136, 19.798], [1.564, 4.523, 18.49], [6.783, 9.985, 19.16], [6.775, 8.406, 24.219], [-0.22, 7.159, 22.638], [3.275, 4.63, 22.85], [5.025, 5.741, 23.123], [3.273, 8.408, 24.225], [3.762, 8.893, 19.541], [5.025, 0.497, 23.132], [-0.225, 4.629, 22.849], [8.524, 1.86, 24.612], [5.428, 6.867, 18.384], [1.524, 1.864, 24.619], [3.274, 3.16, 24.243], [5.025, 1.862, 24.609], [-0.183, 1.768, 20.492], [2.05, 10.143, 19.293], [2.448, 6.259, 18.662], [1.525, 9.557, 24.656], [1.525, 4.309, 24.662], [3.477, 3.826, 19.232], [0.12, 10.763, 19.088], [8.521, 4.305, 24.661], [-0.222, 9.883, 22.839], [3.267, 1.911, 22.656], [1.391, 8.459, 20.338], [1.523, 7.114, 24.603], [5.491, 2.246, 16.064], [6.773, 1.907, 22.654], [8.64, 5.856, 21.038], [3.844, 8.36, 16.559], [5.447, 3.285, 20.686], [9.546, 2.459, 15.954], [4.277, 2.466, 17.576], [9.215, 8.256, 19.508], [3.263, 7.159, 22.639], [6.718, 1.619, 20.352], [-0.223, 8.407, 24.224], [5.027, 9.553, 24.651], [1.525, 0.503, 23.137], [6.775, 9.88, 22.833], [8.424, 1.495, 18.411], [7.57, 4.147, 16.577], [3.273, 9.884, 22.839], [8.776, 9.961, 18.688], [-0.225, 3.16, 24.244], [3.573, 2.34, 20.675], [8.526, 7.11, 24.591], [7.452, 2.149, 16.825], [8.525, 5.74, 23.123], [1.524, 5.747, 23.128], [-0.115, 7.126, 20.566], [4.912, 4.471, 17.376], [5.028, 4.306, 24.662], [9.23, 4.692, 14.826], [1.667, 0.829, 21.016], [5.023, 7.112, 24.59], [-0.224, 1.912, 22.657], [6.775, 3.158, 24.24], [1.515, 5.904, 21.034], [8.533, 0.701, 20.932], [8.524, 9.55, 24.649], [8.84, 3.37, 20.441], [5.374, 8.868, 18.328], [8.526, 0.497, 23.132], [2.498, 3.293, 16.72], [6.773, 7.153, 22.635], [3.08, 7.101, 20.382], [6.445, 8.547, 16.481], [4.592, 10.545, 17.304], [7.242, 3.192, 14.307], [7.631, 8.76, 14.377], [4.904, 6.294, 16.081], [2.154, 10.066, 17.174], [-0.277, 3.772, 15.678], [7.469, 4.908, 19.096], [3.351, 2.854, 14.364], [4.993, 0.814, 20.98], [8.752, 9.419, 16.683], [7.621, 4.451, 15.063], [6.845, 5.7, 14.763], [1.0, 3.638, 14.737], [5.327, 1.474, 14.03], [3.479, 9.856, 16.406], [3.234, 1.314, 19.003], [0.194, 4.531, 16.9], [2.556, 3.8, 15.21], [8.737, 4.804, 19.906], [-0.461, 5.349, 19.236], [7.097, 0.381, 15.588], [2.966, 5.246, 15.178], [6.096, 2.301, 18.49], [7.51, 9.392, 15.766], [3.629, 10.439, 15.024]]}, "notes_on_the_results": {"known_limit": "Where our DFT code holds a lanthanide's 4f shell in the core, it uses pslibrary's PAW files with an added f projector. That projector was set by agreement with VASP, so a repeat in VASP isn't wholly independent. "}, "run_times": ["melt and quench of 2 cells with the learned potential PET-MAD, 64 runs (170 atoms): 2,519 to 5,143 s each on 4 vCPUs (AMD EPYC, Intel Xeon).", "r²SCAN relaxation in our DFT code, 127 runs (170 atoms): 147 to 1,183 s each on 16 vCPUs (AMD EPYC, Intel Xeon).", "HSE06 single point in our DFT code, 4 runs (170 atoms): 701 to 963 s each on 16 vCPUs (Intel Xeon).", "r²SCAN relaxation in our DFT code (170 atoms): 905 s on 16 vCPUs (Intel Xeon)."]}